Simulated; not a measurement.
{"formula": "Ca6AgIn2", "space_group": "P-3m1", "property": "relaxed structure and formation energy", "method": {"name": "r²SCAN", "program": "dft", "known_error": "On alloys and other crystals with few anions or none in our tests, it missed measured formation enthalpies by 0.05 eV per atom and volumes by 1.5% on average. Its competing phases and elements may have used any of our builds. Put on one zero, their energies agreed within 0.13 meV per atom in nine of ten, but about one magnetic run in fifty ended in another state."}, "notes": ["A learned potential took the relaxation's first steps, and DFT finished it. No distortion of lower symmetry was looked for, except any that an order of spins or orbitals brings, so the crystal may be unstable against one.", "The hull is built from a list of measured and predicted phases of these elements, in the same method. Most of those were relaxed by a learned potential and then loosely by DFT, which in a few left the potential's cell as it was.", "In our tests the cohesive energies of 22 transition metals missed by 0.4 eV per atom on average, and a compound carries its elements' errors in proportion.", "The states at the Fermi level are averaged over about 0.1 eV.", "A label such as Ca1 counts that element's sites, in the structure's order.", "The formation energy is relative to fcc Ca, fcc Ag and tetragonal In."], "caution": "Some of these results are doubtful; see the notes after them.", "structure": {"cell": {"a": 5.556, "c": 10.436}, "sites": [["Ca", "2c", 0, 0, 0.2805], ["Ca", "2d", "1/3", "2/3", 0.08], ["Ca", "2d", "1/3", "2/3", 0.4304], ["Ag", "1a", 0, 0, 0], ["In", "2d", "1/3", "2/3", 0.7447]], "relaxed_in": "r²SCAN", "before_relaxation": {"source": "a calculated one from the Alexandria database", "space_group": "P-3m1", "cell": {"a": 5.585, "c": 10.427}, "sites": [["Ca", "2c", 0, 0, 0.2863], ["Ca", "2d", "1/3", "2/3", 0.082], ["Ca", "2d", "1/3", "2/3", 0.4333], ["Ag", "1a", 0, 0, 0], ["In", "2d", "1/3", "2/3", 0.7475]]}}, "values": {"formation_energy_eV_per_atom": -0.368, "energy_above_hull_meV_per_atom": 40, "cohesive_energy_eV_per_atom": 2.61, "band_gap_eV": 0.0, "states_at_fermi_level_per_eV_per_atom": 0.17, "unenhanced_sommerfeld_coefficient_mJ_per_K2_per_mol_of_atoms": 0.41, "density_g_per_cm3": 3.44, "volume_Å3_per_atom": 31.0, "magnetic_order": "ferromagnetic", "kind_of_order_is_decided_in_this_method": false, "net_moment_μB_per_formula_unit": 0.92, "dimensions_of_bonding": 3, "is_polar": false, "nearest_neighbours_Å": {"Ca–Ag": 2.93, "Ca–In": 3.22}, "neighbours": {"Ca1": "1 Ag at 2.93 Å, 3 In at 3.22 Å and 6 Ca (3 at 3.57 and 3 at 3.83 Å)", "Ca2": "3 Ag at 3.31 Å, 4 In (1 at 3.50 and 3 at 3.69 Å) and 7 Ca (3 at 3.62, 1 at 3.66 and 3 at 3.83 Å)", "Ca3": "4 In (1 at 3.28 and 3 at 3.69 Å) and 7 Ca (3 at 3.52, 3 at 3.57 and 1 at 3.66 Å)", "Ag": "8 Ca (2 at 2.93 and 6 at 3.31 Å, the nearest two 180° apart) [cube]", "In": "11 Ca at 3.22 to 3.69 Å"}, "lowest_mixture_of_other_formulas": [{"formula": "Ca5Ag2In", "space_group": "I4/mcm", "share_of_atoms": 0.444, "formation_energy_eV_per_atom": -0.364, "structure_is_from": "Alexandria"}, {"formula": "Ca8In3", "space_group": "P-1", "share_of_atoms": 0.306, "formation_energy_eV_per_atom": -0.423, "structure_is_from": "the Materials Project"}, {"formula": "Ca2In", "space_group": "Pnma", "share_of_atoms": 0.25, "formation_energy_eV_per_atom": -0.468, "structure_is_from": "the Materials Project"}], "energy_above_that_mixture_meV_per_atom": 40}, "notes_on_the_results": {"notes": ["Another structure of this formula, one from Alexandria in space group P4_2/mnm, lies 24 meV per atom below the crystal. That structure has a formation energy of −0.392 eV per atom and 31.5 Å³ per atom, and is listed with 18 atoms in its primitive cell. On its own mesh of k-points, that structure's gap is zero in r²SCAN.", "The magnetic order is undecided, since a rougher run with opposed spins, which are slight within the atomic spheres, ended near or below parallel spins and wasn't followed up. DFT often gives a metal weak moments that the real one lacks, so this one's may not be real.", "It has no gap, as the valence and conduction bands overlap, by at least 0.64 eV."]}, "run_times": {"relaxation_and_ground_state": ["The learned potential PET-MAD, first guess at the structure, which DFT may not use (9 atoms): 10 s on 4 vCPUs (Intel Xeon).", "r²SCAN single point, 10 runs (9 atoms): from 12 s (48 k-points, spin-polarised) to 48 s (196 k-points, spin-polarised, light settings) on 4 vCPUs (Intel Xeon), summing to 4.3 min.", "r²SCAN single point, 3 runs (spin-polarised): from 12 s (18 atoms, 98 k-points, light settings) to 84 s (18 atoms, 96 k-points, light settings) on 16 vCPUs, summing to 1.8 min.", "r²SCAN relaxation, 2 runs (9 atoms, 196 k-points): 7 s (4 steps) and 12 s (spin-polarised, 5 steps) on 16 vCPUs (AMD EPYC).", "r²SCAN single point with band energies, 3 runs (9 atoms, 375 k-points, spin-polarised): from 10 s (bands at 33 k-points) to 42 s (bands at 117 k-points) on 16 vCPUs, summing to 75 s.", "Together these used 72 vCPU-minutes."]}}